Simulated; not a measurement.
{"formula": "Al2TeSe2", "space_group": "I4_1md", "property": "relaxed structure and formation energy", "method": {"name": "r²SCAN+rVV10", "program": "dft", "known_error": "On compounds with a large volume per atom in our tests, it missed measured formation enthalpies by 0.06 eV per atom and volumes by 1.7% on average. Its competing phases and elements may have used any of our builds. Put on one zero, their energies agreed within 0.13 meV per atom in nine of ten, but about one magnetic run in fifty ended in another state."}, "notes": ["A learned potential took the relaxation's first steps, and DFT finished it. No distortion of lower symmetry was looked for, except any that an order of spins or orbitals brings, so the crystal may be unstable against one.", "The values with spin–orbit coupling rest on a further run, with no atom moved. All the others leave it out.", "The hull is built from a list of measured and predicted phases of these elements, in the same method. Most of those were relaxed by a learned potential and then loosely by DFT, which in a few left the potential's cell as it was.", "The formation energy is relative to fcc Al, trigonal Te and trigonal Se.", "Our list of phases has no other structure of this formula, so none was compared.", "The gap in r²SCAN+rVV10 is typically 20 to 30% too narrow, by our tests.", "With spin–orbit coupling a gap in r²SCAN+rVV10 is usually too narrow, so it needn't be nearer the real one than the gap without."], "values": {"formation_energy_eV_per_atom": -0.854, "energy_above_hull_meV_per_atom": 0, "cohesive_energy_eV_per_atom": 3.93, "band_gap_eV": 2.89, "gap_is_direct": false, "least_direct_gap_eV": 3.03, "density_g_per_cm3": 4.0, "volume_Å3_per_atom": 28.2, "magnetic_order": "none", "formation_energy_with_spin_orbit_eV_per_atom": -0.85, "band_gap_with_spin_orbit_eV": 2.77, "least_direct_gap_with_spin_orbit_eV": 2.86, "dimensions_of_bonding": 3, "is_polar": true, "nearest_neighbours_Å": {"Al–Se": 2.41, "Al–Te": 2.57}, "neighbours": {"Al": "3 Se (1 at 2.41 and 2 at 2.44 Å) and 1 Te at 2.57 Å [AlSe₃Te tetrahedron, angles 96 to 123°]", "Te": "2 Al at 2.57 Å (104° apart)", "Se": "3 Al (1 at 2.41 and 2 at 2.44 Å)"}, "shortest_distances_of_other_pairs_Å": {"Al–Al": 3.22}, "lowest_mixture_of_other_formulas": [{"formula": "Al2Se3", "space_group": "Pnma", "share_of_atoms": 0.667, "formation_energy_eV_per_atom": -0.996, "structure_is_by_analogy": true}, {"formula": "Al2Te3", "space_group": "P2_1/c", "share_of_atoms": 0.333, "formation_energy_eV_per_atom": -0.526, "structure_is_from": "the Materials Project"}], "energy_above_that_mixture_meV_per_atom": -15}, "structure": {"cell": {"a": 7.27, "c": 10.669}, "sites": [["Al", "8b", 0, 0.2213, 0], ["Te", "4a", 0, 0, 0.6017], ["Se", "8b", 0, 0.25, 0.2249]], "relaxed_in": "r²SCAN+rVV10", "before_relaxation": {"source": "a calculated one, made by putting other elements into a structure from the Materials Project or the Crystallography Open Database and relaxing it with the learned potential PET-OMat", "space_group": "I4_1md", "cell": {"a": 7.368, "c": 10.965}, "sites": [["Al", "8b", 0, 0.2218, 0], ["Te", "4a", 0, 0, 0.6059], ["Se", "8b", 0, 0.252, 0.2217]]}}, "notes_on_the_results": {"notes": ["Through its 1 Te and 3 Se, Al shares an edge with 1 Al, and corners with 5 Al (Al–Se/Te–Al 100 to 104°).", "The Al₂Se₃ in the mixture lies 5 meV per atom below a measured form, which is in space group Cc (COD 2310488).", "The relaxed crystal is itself among the listed phases, one built by analogy with a form of Ga₂TeSe₂.", "No moments survive from a start with parallel spins.", "The band gap is indirect, from a point near k = (0.33, 0.33, 0) to the zone-boundary point k = (0.5, 0, 0.5). The least direct gap lies at the zone-boundary point k = (0.5, 0, 0.5). Here k is in the reciprocal axes of the conventional cell."]}, "run_times": {"relaxation_and_ground_state": ["r²SCAN+rVV10 single point, 3 runs (10 atoms): from 7 s (3×3×3 k-mesh) to 23 s (75 k-points, spin-polarised) on 4 vCPUs (AMD EPYC), summing to 47 s.", "r²SCAN+rVV10 relaxation (10 atoms, 75 k-points, 7 steps): 29 s on 4 vCPUs (AMD EPYC).", "r²SCAN+rVV10 single point with band energies, 2 runs (10 atoms, 75 k-points): 20 s (bands at 28 k-points) and 26 s (bands at 42 k-points) on 4 vCPUs (AMD EPYC).", "r²SCAN+rVV10+SOC single point with band energies, 2 runs (10 atoms, 3×3×3 k-mesh): 11 s (bands at 9 k-points) and 11 s (with a search for the band edges over many further k-points) on 16 vCPUs (AMD EPYC).", "Together these used 14 vCPU-minutes."]}}